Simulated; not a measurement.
{"material": "amorphous TiO₂ on GaN", "family": "amorphous insulators on GaN and silicon carbide", "design": {"channel": "GaN", "host": "Ti", "guest": null, "share": 0.4, "nitrogen": 0}, "what": "band alignment of amorphous TiO₂ on GaN(0001)", "method": "The line-up is the mean of 10 stacks in r²SCAN, and the insulator's edges are the median of 6 vibrating cells in dielectric-dependent PBE0. All were quenched with the learned potential PET-MAD. The channel's edges are HSE06's, with spin–orbit coupling. The code is our DFT code, but for the channel's lattice and spin–orbit shift and the permittivity, which are VASP's. The interfaces are abrupt, with no interlayer. A stack has a gap if r²SCAN gives it over 0.3 eV at its one k-point. The others are averaged in, and the barriers are unsound if they are the majority. VASP is version 6.6.1, in our patched build r9 for the channel, and our patched build r10 for the permittivity. Stacks and cells of the glass are tested by their structures, with limits of our own, and those that fail are left out of the means. A stack fails if no chain of bonds leads through its insulator, if it holds a molecule of N₂, or if it partly crystallised. A cell of the glass fails for either of the last two reasons, and also counts as partly crystallised if neighbouring cations' bond-order vectors q₆ overlap by over 0.5 on average. One with a bond between two anions is also run in r²SCAN on 2×2×2 k-points, and fails unless it has a gap of at least 0.5 eV there. Any that fail several tests are counted under only one. The method's own check against measurements was made without these tests. In 4 of the 6 cells of the glass that count, the conduction edge passes over a different number of empty levels in the snapshot than at rest, so its shift with the vibrations is partly a change of level. PET-MAD gives forces in two ways, as the gradient of its energy and by a quicker direct prediction, which needn't agree with it. The glass alone was quenched with the gradient. The stacks, and the glasses in the method's own check against measurements, were quenched with the direct forces. On average, the middles of the stacks' films are 85% as dense as the glass. The optical permittivity is from r²SCAN in VASP.", "check_against_measurements": {"summary": "Barriers for holes were compared with 18 photoemission values from three groups, mostly of simple oxides on GaN. A change of insulator within one group's values was 0.63 eV off, against 1.03 eV for predicting no change, but among the metal oxides alone it was hardly better than predicting no change. Barriers for electrons failed the same check (1.6 eV off, no better than no change), and oxynitrides, the interface's own dipole and the other properties are unchecked.", "properties": {"barrier for holes": {"bar": "missed, with an error in a change of 0.63 eV, where 0.5 was allowed and predicting no change gives 1.03", "least_change_taken_as_resolved": "0.65 eV"}}, "failed": {"barrier for electrons": "an error in a change of 1.63 eV, against a bar of 0.50 and 1.60 for predicting no change"}}, "known_limit": "Against 12 measured cases on GaN and SiC, ten of this method's conduction edges were within about 0.8 eV, as often high as low. MgO's was about 3 eV too low, and that of an oxide of Al and Ti 1.5 eV too high. So a change in the barrier for electrons between insulators was no better than predicting none.", "caveats": ["By our own rule, a cell is partly crystallised if its cations' strongest Bragg peak is over half a perfect crystal's. Glassy ones have 0.15 to 0.4 of it, and some lie between.", "The hybrid's gaps of these glasses can miss those of real films by about 2 eV either way. Silica's is 9.9 eV against a measured 8.9 (Afanas'ev and Stesmans, 2000), and MgO's barriers on GaN are 2.3 eV for holes and 0.1 for electrons, against a measured 1.2 and 2.8 (Supardan and colleagues, 2019)."], "against_photoemission": "In this design's mean, the insulator's conduction edge over the channel's valence edge is 0.54 eV above one group's measured value, and the barrier for holes is 0.63 eV above one group's measured value.", "percent_of_stacks_with_a_gap": 100.0, "channel_gap_ev": 3.154, "values": {"electron_barrier_ev": 0.646, "hole_barrier_ev": 1.017, "insulator_gap_ev": 4.818, "density_g_cm3": 3.211, "optical_permittivity": 4.547}, "standard_errors_of_sampling": {"electron_barrier_ev": 0.053, "hole_barrier_ev": 0.071, "insulator_gap_ev": 0.05, "density_g_cm3": 0.07, "optical_permittivity": 0.113}, "tests_of_the_structures": {"stacks": {"calculated": 10, "passed": 10}, "cells_of_the_glass": {"calculated": 6, "passed": 6}}, "definitions": "The barrier for holes is the channel's valence edge less the insulator's, and that for electrons is the insulator's conduction edge less the channel's. By our own rule, the glass's valence edge passes over one filled level for every 20 anions, which in oxides usually puts it 0.2 to 0.7 eV under the highest, and with nitrogen can put it further. Its conduction edge passes over up to as many empty levels that are spread over fewer than ten atoms.", "run_times": ["r²SCAN and HSE06 on the channel's crystal in our DFT code (4 atoms): 11 s on 16 vCPUs (Intel Xeon).", "melt and quench of the insulator on the channel with PET-MAD, 10 runs (285 atoms): 638 to 1,809 s each on 16 vCPUs (AMD EPYC, Intel Xeon).", "r²SCAN relaxation of the stack in our DFT code, 10 runs (375 atoms): 425 to 1,626 s each on 16 vCPUs (AMD EPYC, Intel Xeon).", "melt, quench and vibrations of the glass with PET-MAD, on its energy's gradient, 6 runs (105 atoms): 2,261 to 3,244 s each on 4 vCPUs (Intel Xeon).", "r²SCAN relaxation of the glass in our DFT code, 6 runs (105 atoms): 160 to 539 s each on 16 vCPUs (AMD EPYC).", "levels of the glass in our DFT code, once with HSE06 and twice with dielectric-dependent PBE0, 6 runs (105 atoms): 272 to 1,364 s each on 16 vCPUs (AMD EPYC, Intel Xeon)."]}